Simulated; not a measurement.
{"formula": "MgZnO2", "space_group": "P3m1", "property": "point defect", "of": {"defect": "Tm on Zn's site"}, "method": {"name": "HSE06 supercell at one k-point, with the atoms held where r²SCAN left them after a search in PBEsol, and corrected for its size, with the 4f electrons of Tm held in the core, as many as Tm³⁺ has", "program": "VASP 6.6.1, with our DFT code for the band gap and the permittivities, and pydefect 0.10.1 for the correction", "known_error": "This sort of defect wasn't checked systematically, but donors' levels deeper than 0.1 eV were 0.3 eV from measured ones on average, and anion vacancies' 0.5 eV; any level at which the 4f shell of Tm gains or loses an electron is missing, and so is any charge that needs one."}, "notes": ["Charges from +1 to −1 were calculated, in a supercell of 72 atoms whose images lie 9.8 Å apart. There, at one mean-value k-point, away from Γ, VASP relaxed seven defect structures with PBEsol, and then, with r²SCAN, the best at each charge that the defect held. A relaxation stops, often at its first step in the second functional, once it is predicted to gain under 4 meV more in the first or 8 meV in the second, and that gain is counted. One that runs out of steps may have up to 50 meV left. The size correction (after Kumagai and Oba) uses a static permittivity of 7.0 to 7.5 by axis.", "Only the nearest neighbours are listed, so longer bonds may be left out.", "The remaining notes are on the crystal's structure and ground state.", "The gap of an oxide of Zn, Cd, In or tetravalent Sn in r²SCAN is often half the real one."], "caution": "Some of these results are doubtful; see the notes after them.", "structure": {"cell": {"a": 3.261, "c": 5.128}, "sites": [["Mg", "1a", 0, 0, 0], ["Zn", "1b", "1/3", "2/3", 0.4939], ["O", "1a", 0, 0, 0.6131], ["O", "1b", "1/3", "2/3", 0.1078]], "relaxed_in": "r²SCAN", "starting_structure": "a calculated one from the Materials Project"}, "values": {"host_band_gap_eV": 3.54, "stable_charges": [1, 0], "transition_levels": [{"charges": "+1/0", "above_valence_band_eV": 3.46, "below_conduction_band_eV": 0.08, "kind": "shallow donor"}]}, "ground_state": {"method": "r²SCAN", "program": "our DFT code", "energy_above_hull_meV_per_atom": 53, "magnetic_order": "none"}, "notes_on_the_results": {"notes": ["VASP then ran HSE06 on two of the defect's structures and on the perfect cell, with the atoms held. Those are the states that were stable in r²SCAN or might become so, and the hybrid hasn't tested any other charge. The valence-band top is the perfect cell's highest level, moved by r²SCAN's step from its k-point to the true top, and the gap of 3.5 eV is HSE06's by our DFT code.", "As the Fermi level rises through the gap, the defect's charge goes from +1 to 0. (+1/0) is shallow: no deeper state of its electron was found, and a hydrogen-like model with a calculated band mass of 0.29 free-electron masses binds it by roughly 0.076 eV. No negative state was found to be stable in the gap.", "Counting from the valence-band top, the study from r²SCAN's energies, in the same gap, has (+1/0) shallow, about 0.076 eV from the conduction-band bottom by a hydrogen-like model.", "At a charge of +1, it has 4 O at 2.08 to 2.13 Å, where Zn had 4 O at 1.98 Å.", "In HSE06 some of the charge is in a band at a charge of 0, so that state is left out.", "The 4f electrons of Tm are held in the core, so any band edge, level or trapping that they would bring is left out. At a charge of −1 the extra electrons spread widely from each of the search's usual starting structures that settled in PBEsol, whose conduction band lies too low. So three distorted starting structures were relaxed again at a k-point where that band lies 1.31 eV higher. None gave a settled structure with those electrons localised in the gap. A DX centre isn't ruled out.", "These further numbers aren't settled. A state at a charge of 0 isn't counted, since some of the charge is in a band. If it is counted, then by HSE06's own states, at +1 and 0, (+1/0) lies 0.34 eV inside the conduction band. The energy of so spread an electron depends on the cell. At its one k-point, the perfect crystal's lowest empty level lies 0.76 eV above the conduction-band bottom, and the electron gains up to 0.15 eV by exchange with itself.", "A shallow level's depth isn't the hybrid's own, since the model takes its mass and permittivity from the study in r²SCAN. HSE06 often makes so wide a gap too narrow, by a few tenths of an eV or, in the widest, by over 2 eV, so levels may lie further from one edge or both than is given, and one just inside the true gap may be missed.", "Another form of this crystal is 3 meV per atom lower, so this one may be unstable to a distortion that this supercell can't hold."]}, "run_times": {"this_property": ["Our DFT code, r²SCAN single point (4 atoms, 240 k-points): 5 s on 4 vCPUs (AMD EPYC).", "Our DFT code, HSE06 single point (4 atoms, 240 k-points): 8 s on 16 vCPUs (AMD EPYC).", "Our DFT code, r²SCAN single point with band energies (4 atoms, 450 k-points, bands at 4 k-points): 6 s on 4 vCPUs (AMD EPYC).", "Our DFT code, r²SCAN DFPT Γ-point phonons, permittivity and Born charges with their ground state (4 atoms, 384 k-points, further k-points of its own for the field's response): 30 s on 4 vCPUs (Intel Xeon Platinum 8488C).", "pydefect, finite-size charge corrections, 7 runs: 2 to 3 s each on 4 vCPUs, summing to 15 s.", "Its runs, timed or not, include those on the perfect crystal, and the semilocal search for the defect's structures."]}}